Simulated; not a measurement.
{"material": "amorphous H₄₀Si₃₇B₁₈C₅ at 1.777 g/cm³", "nominal_atomic_percent": {"B": 18.0, "C": 5.0, "H": 40.0, "Si": 37.0}, "how_its_cells_were_made": "Learned potentials (NEPs) cooled 6 melts of about 139 atoms (starting temperature 2300 to 2600 K) at 5.1 to 5.7 K/ps, at the stated density. Of several coolings of each, the amorphous one of lowest energy was annealed by the learned potential PET-MAD. The amorphous ones were 6 from NEP89. VASP, in r²SCAN+rVV10 without spin, then relaxed each glass's atoms at 0 K. Springs hindered gas molecules from forming while it was hot. The density is an input. So fast a quench leaves far more dangling bonds than a real film has, and the composition may really crystallise or unmix.", "caution": "Some of these results are doubtful; see the notes after them.", "remarks": ["Some of these results are doubtful; see the notes after them."], "cell": "Number 5 of 6. One cell's values scatter about the glass's.", "atoms_in_the_cell": {"B": 25, "C": 7, "H": 55, "Si": 51}, "structure": {"method": "A learned potential's quench, last relaxed in r²SCAN+rVV10 by our DFT code.", "cubic_cell_side_angstrom": 11.985, "positions_angstrom": {"B": [[11.15, 6.93, 1.45], [8.06, 5.0, 8.13], [1.81, 6.24, 3.88], [9.61, 0.72, 0.78], [7.85, 8.04, 7.44], [9.53, 7.53, 7.22], [6.81, 4.93, 10.77], [9.58, 9.43, 11.42], [9.53, 1.17, 11.04], [10.93, 0.26, 11.6], [8.38, 11.82, 10.3], [8.51, 4.52, 11.1], [10.93, 10.58, 10.96], [3.83, 9.91, 1.29], [7.31, 11.25, 11.74], [9.62, 0.56, 5.8], [10.25, 11.92, 10.03], [8.48, 6.82, 8.52], [7.83, 4.03, 9.55], [1.28, 11.2, 3.02], [8.04, 9.99, 10.81], [9.51, 10.36, 9.94], [8.19, 9.93, 0.56], [8.06, 0.83, 11.89], [8.26, 11.61, 1.16]], "C": [[0.44, 7.54, 9.99], [4.67, 8.31, 10.01], [1.03, 6.26, 6.96], [3.97, 11.6, 9.69], [7.29, 9.51, 7.5], [11.9, 10.32, 7.28], [2.57, 11.17, 10.11]], "H": [[4.93, 8.98, 10.83], [10.78, 0.33, 9.04], [3.59, 8.28, 9.9], [1.23, 10.85, 1.84], [9.88, 8.28, 11.39], [1.08, 5.67, 7.87], [1.92, 1.91, 8.09], [10.84, 10.3, 7.48], [10.18, 2.93, 8.86], [3.4, 6.79, 11.93], [7.97, 10.24, 7.05], [7.58, 2.83, 9.42], [1.2, 7.16, 3.4], [1.37, 8.86, 4.87], [0.0, 10.09, 10.75], [6.67, 6.11, 10.56], [6.47, 0.32, 8.2], [6.33, 9.59, 6.97], [0.06, 10.48, 6.21], [8.56, 3.78, 0.08], [9.59, 9.8, 8.9], [2.59, 10.68, 11.09], [0.66, 7.84, 11.01], [11.71, 7.92, 1.1], [5.06, 7.32, 10.25], [6.13, 11.28, 11.77], [2.13, 10.47, 9.4], [11.42, 8.96, 3.27], [0.19, 6.95, 7.05], [2.89, 9.28, 0.84], [1.89, 0.04, 10.18], [0.16, 6.49, 9.96], [7.77, 0.23, 9.36], [4.61, 10.74, 9.47], [4.47, 0.2, 10.46], [10.38, 8.34, 7.3], [7.29, 1.74, 0.02], [11.6, 8.14, 9.61], [1.92, 6.9, 6.87], [0.36, 11.13, 7.85], [1.32, 7.7, 9.36], [7.31, 9.22, 10.28], [0.38, 9.38, 7.56], [9.58, 0.16, 6.93], [9.13, 5.55, 11.2], [10.8, 6.97, 2.68], [5.13, 8.65, 9.08], [10.99, 5.09, 8.41], [3.93, 7.65, 6.83], [3.94, 0.22, 8.78], [2.72, 10.53, 7.45], [4.83, 9.99, 0.64], [8.59, 7.04, 9.68], [2.81, 6.61, 4.48], [7.12, 9.82, 8.53]], "Si": [[5.65, 5.29, 3.91], [2.49, 2.67, 3.07], [3.56, 5.3, 9.19], [2.56, 1.57, 0.81], [8.03, 9.26, 4.18], [0.89, 5.27, 5.36], [3.13, 2.79, 8.88], [4.22, 9.25, 3.17], [5.06, 3.01, 7.52], [8.58, 4.85, 2.45], [9.44, 11.19, 4.32], [5.49, 4.35, 0.24], [10.83, 1.77, 2.02], [1.55, 1.38, 6.39], [7.57, 11.85, 2.98], [2.23, 9.95, 4.34], [10.2, 10.71, 0.97], [10.62, 3.88, 2.85], [11.79, 3.79, 11.36], [2.21, 5.06, 2.32], [4.89, 11.92, 5.53], [2.78, 11.3, 6.19], [7.86, 5.43, 4.59], [6.53, 3.8, 2.28], [11.37, 1.58, 5.53], [6.01, 10.42, 4.1], [0.63, 1.11, 3.43], [7.57, 8.46, 1.92], [4.42, 6.3, 7.23], [6.78, 6.35, 7.35], [9.76, 3.04, 10.29], [0.02, 5.11, 1.36], [4.38, 4.48, 5.76], [3.7, 2.98, 11.28], [8.35, 7.44, 5.54], [4.01, 6.0, 1.05], [8.01, 1.83, 5.67], [10.95, 3.91, 5.22], [3.22, 11.63, 2.01], [5.49, 4.0, 9.6], [6.22, 1.1, 6.98], [4.37, 1.15, 3.57], [2.33, 3.39, 5.36], [8.67, 4.04, 6.22], [9.22, 6.84, 1.52], [0.34, 1.65, 0.16], [9.91, 5.63, 7.57], [5.34, 7.29, 2.55], [1.93, 4.3, 10.45], [6.67, 1.9, 3.56], [11.31, 10.42, 3.04]]}}, "density": {"method": "It's an input.", "g_per_cm3": 1.78}, "pressure": {"method": "The static pressure at that density, in r²SCAN+rVV10 by our DFT code.", "known_error": "It was within 1.5 GPa of VASP's in 19 films. It depends on the quench, and isn't a prediction of a deposited film's stress.", "gpa": 0.2}, "thermal_conductivity": {"method": "Calculated by the harmonic theory of Allen and Feldman, in r²SCAN+rVV10 without spin, by our plane-wave PAW DFT code. That relaxed the cell's atoms again at its volume, to 0.003 eV/Å, and found its force constants by perturbation theory, at 500 eV and the k-point (¼, ¼, ¼). They were interpolated to 4×4×4 wavevectors. The long-ranged forces of the Born charges are left out in this cell, where the filled and empty levels at that k-point, which may be a defect's, lie within 0.5 eV, and the levels there are smeared by 0.05 eV. A mode's diffusivity sums its couplings to the others by the heat flux, and we gave that sum's delta function a Gaussian's standard deviation of 1.3 meV, which is four spacings of the lower half of the modes. The modes have Bose–Einstein statistics, and the structure is frozen at every temperature. Anharmonicity, the long free paths of sound waves, any electrons' heat and a film's interfaces are left out.", "known_error": "It failed its check, and can read far too low. For 17 films of silicon nitride, silicon and carbon at room temperature, it gave a median 0.7 of the measured value, and 0.4 to 1.0 for eight in ten. It told them apart no better than one constant does. Hydrogenated silicon came out at a third of the measured value, and a bulk diamond-like carbon at under a tenth. Three carbon films read 0.8 to 1.5 at room temperature, and 0.4 to 0.9 at 100 K.", "at_300_k_w_per_m_k": 0.443, "along_x_y_and_z_at_300_k_w_per_m_k": [0.51, 0.441, 0.378], "by_temperature_w_per_m_k": {"100 K": 0.282, "150 K": 0.356, "200 K": 0.399, "250 K": 0.425, "300 K": 0.443, "400 K": 0.463, "500 K": 0.474, "600 K": 0.481}}, "notes_on_the_results": {"caution": ["Some or all of this glass's cells have partly unmixed, into domains about as wide as a cell. So the values can depend on the cell's size, and needn't be a uniform glass's."], "remarks": ["The cells together hold free molecules, which a real film might lose: 5 C2H6, 18 CH4."]}, "run_times": ["r²SCAN+rVV10 relaxation, perturbation theory and Allen–Feldman sums in our DFT code (138 atoms): 1,547 s on 16 vCPUs (AMD EPYC)."]}